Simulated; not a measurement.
{"formula": "Ca7Al10", "space_group": "R-3m", "property": "optical response and colour of a metal", "method": {"name": "r²SCAN", "program": "dft", "known_error": "In our tests on 21 metals, its reflectance near 633 nm missed the measured one by 4 percentage points in the median, but by 19 to 28 in copper, TiN and AuAl₂, and in an earlier test by 38 in VN."}, "notes": ["The spectrum is that of independent particles, without local fields or spin–orbit coupling. The free electrons' damping isn't calculated, but taken as 0.1 eV. The transitions between bands are smeared by 0.1 eV, and their lifetimes, which would smooth peaks and dips, are left out.", "A reflectance is a flat surface's at normal incidence, and the colour is that of its mirror reflection in daylight. They and ε are means over polarisations. The film is free-standing and has that mean ε, and the sunlight is AM1.5G. The sphere is far smaller than the wavelength, and a value for a range is a mean over photon energy.", "The lowest plasmon is taken as the first energy at which ε₁ rises through zero with an ε₂ under 2, or under 5 if that zero is sharp. The strongest peak of energy loss can lie far higher. Over 8 eV ε₁ often grazes zero, so the plasmon can be many eV wide, and another zero could have counted. Its energy hasn't been tested against measurement."], "values": {"unscreened_plasma_energy_of_free_electrons_eV": 2.67, "least_unscreened_plasma_energy_over_polarisations_eV": 2.49, "polarisation_of_plasmon_and_onset": "none, as they are those of the mean ε", "lowest_plasmon_eV": 12.24, "interband_onset_eV": null, "reflectance_percent": {"450 nm": 54, "550 nm": 56, "633 nm": 56, "650 nm": 57}, "permittivity_at_633_nm": {"ε1": -2.4, "ε2": 20}, "interband_ε2": {"0.5 eV": 48, "0.75 eV": 51, "1 eV": 38, "1.25 eV": 28, "1.5 eV": 26, "2 eV": 19, "3 eV": 13, "5 eV": 4.4}, "plasmonic_quality_−ε1/ε2_at_633_nm": 0.12, "colour_CIELAB": {"L*": 80, "a*": -1, "b*": 1, "C*": 2}, "sunlight_absorbed_by_an_opaque_piece_percent": 41, "daylight_through_a_10_nm_film_percent": 24, "width_of_hyperbolic_range_eV": 0.0, "absorption_of_a_small_sphere_in_water_um2_per_um3": {"400 to 700 nm": 17, "700 to 1350 nm": 5.3}, "mean_interband_ε2_from_800_to_2500_nm": 38}, "structure": {"cell": {"a": 5.592, "c": 45.931}, "sites": [["Ca", "3a", 0, 0, 0], ["Ca", "6c", 0, 0, 0.142], ["Ca", "6c", 0, 0, 0.3716], ["Ca", "6c", 0, 0, 0.4475], ["Al", "6c", 0, 0, 0.2101], ["Al", "6c", 0, 0, 0.3043], ["Al", "18h", 0.1632, 0.8368, 0.9241]], "relaxed_in": "r²SCAN", "starting_structure": "a guess, made by putting other elements into another crystal's structure, and relaxing or resizing it with learned potentials"}, "ground_state": {"method": "r²SCAN", "program": "dft", "energy_above_hull_meV_per_atom": 8, "magnetic_order": "none"}, "notes_on_the_results": {"notes": ["The free electrons' plasma energy is 2.67 eV (2.8 across c and 2.5 along c). The mean ε₁ first rises through zero at 0.46 eV, but with an ε₂ of 58 that is too damped to count as a plasmon. The lowest zero that is sharp, or has little loss, is the plasmon at 12.24 eV.", "The mean ε₂ of the transitions between bands is already over 1 at 0.3 eV, the lowest energy that is looked at, so no onset is given. A clear window, in which it stays under 1 just above the plasmon, is looked for only where the plasmon lies under 5 eV.", "At 633 nm, depending on the polarisation, it reflects 57% across c and 54% along c, a contrast of 3 points.", "The absorption of a small sphere of it in water has no strong, clear peak between 0.5 and 5 eV, but rises to 112 μm² per μm³ by 5 eV. The sphere's plasmon needs ε₁ near −3.5 and a small ε₂.", "From 0.80 eV to 1.57 eV, ε₁ is negative for one polarisation and positive for another, and that is the widest of several such stretches. But to count as hyperbolic it has to be larger in size than ε₂ in both, and no such range is 0.05 eV wide. Within that stretch it comes nearest at 1.30 eV, where ε is −8.8 + 28i across c and 7.9 + 24i along c."]}, "run_times": {"this_property": ["r²SCAN single point with independent-particle optics (17 atoms, 169 k-points, 201 bands, k·p interpolation between the k-points): 81 s on 4 vCPUs (AMD EPYC)."]}}